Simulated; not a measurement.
{"formula": "Sc2HfZn6", "space_group": "P6/mmm", "property": "magnetic ground state among collinear orders", "method": {"name": "r²SCAN", "program": "dft", "known_error": "On metals with no moment on V to Ni or in an f shell in our tests, it told rightly whether a magnet has a net moment or is an antiferromagnet in 4 of 7, gave moments to 7 of 18 that have no magnetic order, and made weak magnets' moments several times too large. Its competing phases and elements may have used any of our builds. Put on one zero, their energies agreed within 0.13 meV per atom in nine of ten, but about one magnetic run in fifty ended in another state."}, "notes": ["The moments are spins alone, and a site's is that within a sphere whose radius is about 0.4 of its atom's shortest bond.", "The values with spin–orbit coupling rest on a further run, with no atom moved and the spins started along c. All the others leave it out."], "caution": "Some of these results are doubtful; see the notes after them.", "structure": {"cell": {"a": 7.447, "c": 3.158}, "sites": [["Sc", "2c", "1/3", "2/3", 0], ["Hf", "1a", 0, 0, 0], ["Zn", "6k", 0.3326, 0, 0.5]], "relaxed_in": "r²SCAN", "starting_structure": "a calculated one from the Alexandria database"}, "values": {"magnetic_order": "ferromagnetic", "kind_of_order_is_decided_in_this_method": true, "net_moment_μB_per_formula_unit": 0.78, "magnetisation_T": 0.06, "site_moments_μB": {"Sc": 0.1, "Hf": 0.22}, "spin_polarisation_at_fermi_level_percent": -2, "with_spin_orbit": {"sizes_of_spin_moments_μB": {"Hf": 0.21}, "net_spin_moment_μB_per_formula_unit": 0.52}, "without_it_on_the_same_k_points": {"sizes_of_spin_moments_μB": {"Hf": 0.22}, "net_spin_moment_μB_per_formula_unit": 0.55}, "list_of_orders": [{"order": "parallel spins", "energy_meV_per_magnetic_atom": 0}, {"order": "no moments", "energy_meV_per_magnetic_atom": 5.9}, {"order": "spins opposed in 2/3 of the Hf–Hf pairs at 7.44 Å", "energy_meV_per_magnetic_atom": 11.7}]}, "ground_state": {"method": "r²SCAN", "program": "dft", "energy_above_hull_meV_per_atom": 6}, "notes_on_the_results": {"notes": ["By their coarse meshes of k-points, the list's energies can be several meV off.", "The polarisation is averaged over about 0.1 eV, and is negative since it favours the minority spin.", "DFT often gives a metal weak moments that the real one lacks, so this one's may not be real.", "This is the lowest state found from six collinear starts. The list's distances and energies, per Hf, are from rougher runs with fewer k-points, on the structure relaxed from parallel spins. With the two compared states relaxed and with the full k-points, the best other state lies 13.0 meV per Hf higher. Most of the moment lies outside the spheres of the atoms that count as magnetic, so these energies aren't couplings between those atoms' spins.", "Its states at the Fermi level have no value with spin–orbit coupling, since the ground state and the further runs with it and without it don't all have the same net moment, which may or may not be the coupling's doing."]}}